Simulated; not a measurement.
{"formula": "CrGe2F6", "space_group": "C2/c", "property": "refractive index and optical absorption", "method": {"name": "r²SCAN+U+rVV10 by independent particles, moved to HSE06's gap, without excitons, local fields, phonons or spin–orbit coupling", "program": "dft", "known_error": "We have no test on magnets, and in our tests on 54 other crystals with direct gaps over 1.2 eV, it missed the refractive index measured below the gap by 3% on average."}, "notes": ["In a magnet one shift for all transitions is crude, and those within an ion's own shell, which colour many such crystals, are missing.", "The onsets share the error of HSE06's gap. In our tests on 44 magnetic insulators of 3d metals, HSE06 missed the measured gap, mostly an edge of absorption, by 0.7 eV on average, and was usually too wide.", "Coordinates of k are in the reciprocal axes of the conventional cell.", "The remaining notes are on the crystal's structure and ground state.", "In our tests on five chlorides and bromides, the gap in r²SCAN with a U was up to 1.5 eV too narrow. We have tested no fluoride, whose gap may be several eV too narrow.", "r²SCAN+U+rVV10 can choose the wrong magnetic order, or give one to a crystal that really has none."], "caution": "The crystal's structure or ground state is in some doubt; see the notes after the results.", "structure": {"cell": {"a": 9.329, "b": 10.723, "c": 5.35, "beta": 108.26}, "sites": [["Cr", "4e", 0, 0.0852, 0.25], ["Ge", "8f", 0.1483, 0.3738, 0.1315], ["F", "8f", 0.1173, 0.3457, 0.4515], ["F", "8f", 0.1267, 0.0712, 0.6209], ["F", "8f", 0.1467, 0.1998, 0.1011]], "relaxed_in": "r²SCAN+U+rVV10 (U = 1 eV on Cr)", "starting_structure": "a calculated one from the Alexandria database"}, "values": {"refractive_index_at_long_wavelengths": 1.67, "electronic_permittivity": 2.8, "refractive_index_at_589_nm": 1.7, "refractive_index_at_589_nm_by_polarisation": {"along b": 1.68, "at 14° from c": 1.69, "at 32° from a": 1.73}, "birefringence_at_long_wavelengths": 0.04, "birefringence_at_589_nm": 0.046, "abbe_number": 36, "onset_of_direct_absorption_at_1_per_μm_eV": 4.45, "onset_above_band_gap_eV": 0.83, "onset_of_direct_absorption_at_10_per_μm_eV": 6.0, "direct_absorption_at_589_nm_per_μm": 0, "efficiency_of_an_ideal_solar_cell_0.5_μm_thick_by_direct_absorption_percent": 0.1}, "ground_state": {"method": "r²SCAN+U+rVV10", "program": "dft", "energy_above_hull_meV_per_atom": 176, "magnetic_order": "antiferromagnetic"}, "notes_on_the_results": {"notes": ["Every transition is moved up by 1.69 eV, which makes the least direct gap 3.67 eV, as in HSE06. The band gap in HSE06 is 3.61 eV, and without phonons nothing is absorbed between the two.", "The transition across r²SCAN+U+rVV10's least direct gap, at the zone-boundary point k = (0, 0, 0.5), is forbidden or nearly so: its Kane energy 2|p|²/m is under 0.01 eV. No transition at that point up to 3.0 eV higher has a mean Kane energy of 1 eV.", "Direct absorption that is under 1 per μm, but can still matter in a thick piece, begins at the least direct gap of 3.67 eV.", "Some polarisation reaches 1 per μm at 4.44 eV, and at 4.57 eV all of them do, a spread of 0.14 eV. The first polarisation lies at 4° from a and the last nearly perpendicular to the ab plane, 89° apart.", "Up to 11 eV, the mean ε₂, smoothed by 0.1 eV, has peaks of 0.44 at 4.6 eV, 0.36 at 5.4 eV, 1.1 at 6.2 eV and 3.7 at 7.2 eV.", "The remaining notes are on the crystal's structure and ground state.", "The crystal's relaxation moved far from the starting structure.", "Another structure of this formula, one from Alexandria in space group P-1, lies 45 meV per atom below the crystal."]}, "run_times": {"this_property": ["HSE06 single point with band energies (18 atoms, 36 k-points, bands at 4 k-points, spin-polarised): 72 s on 16 vCPUs (AMD EPYC).", "r²SCAN+U+rVV10 single point with independent-particle optics (18 atoms, 168 k-points, 84-point k-mesh for the optics, 149 bands, k·p interpolation between the k-points, spin-polarised): 72 s on 16 vCPUs (AMD EPYC).", "r²SCAN+U+rVV10 single point with independent-particle optics (18 atoms, 168 k-points, 1 k-point for the optics, 36 empty bands, spin-polarised): 86 s on 16 vCPUs (AMD EPYC).", "Together these used 61 vCPU-minutes."]}}